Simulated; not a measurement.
{"formula": "CsBaNbO4", "space_group": "P2_1/m", "property": "effective masses", "method": {"name": "r²SCAN+rVV10 without spin–orbit coupling or phonons, as the bare bands' conductivity masses, averaged over each edge's carriers at 300 K", "program": "The DFT code and BoltzTraP2 26.3.1", "known_error": "We have no test on bands as narrow as its holes', whose masses depend strongly on the functional, and whose real carriers often hop as small polarons, while in our tests the electrons' masses of 12 semiconductors were 8% off HSE06's."}, "notes": ["A carrier's mass is the harmonic mean over directions.", "The distance to the next band is the least at one k-point, among the states within 0.1 eV of the edge.", "Values are capped at 50 mₑ. A heavier mass is only rough, and the interpolation's noise can make it far too light.", "Coordinates of k are in the reciprocal axes of the conventional cell.", "The remaining notes are on the crystal's structure and ground state.", "In a wide-gap oxide of Ti, V, Nb, Ta, Mo or W, the gap in r²SCAN+rVV10 is typically 0 to 15% below the measured edge of absorption, by our tests."], "structure": {"cell": {"a": 6.715, "b": 6.341, "c": 7.913, "beta": 106.93}, "sites": [["Cs", "2e", 0.2042, 0.25, 0.4306], ["Ba", "2e", 0.2857, 0.25, 0.9359], ["Nb", "2e", 0.7528, 0.25, 0.8309], ["O", "2e", 0.9366, 0.25, 0.0541], ["O", "2e", 0.9172, 0.25, 0.6796], ["O", "4f", 0.4258, 0.5209, 0.1913]], "relaxed_in": "r²SCAN+rVV10", "starting_structure": "a calculated one from the Alexandria database"}, "values": {"electron_mass_mₑ": 0.58, "electron_masses_by_direction_mₑ": {"along b": 0.5, "normal to the bc plane": 0.53, "along c": 0.78}, "electron_density_of_states_mass_mₑ": 0.58, "effective_density_of_conduction_states_at_300_K_per_cm3": 1.1e+19, "conduction_bottom_at": "Γ", "distance_to_the_next_conduction_band_eV": 0.43, "hole_mass_mₑ": 17, "hole_masses_by_direction_mₑ": {"along b": 6.8, "normal to the bc plane": 49, "along c": "over 50"}, "hole_density_of_states_mass_mₑ": 15, "effective_density_of_valence_states_at_300_K_per_cm3": 1.5e+21, "valence_top_at": "near k = (0.42, 0, 0.25)", "distance_to_the_next_valence_band_eV": 0.0}, "ground_state": {"method": "r²SCAN+rVV10", "program": "dft", "energy_above_hull_meV_per_atom": 109, "magnetic_order": "none"}, "notes_on_the_results": {"notes": ["Holes, whose edge lies at a point near k = (0.42, 0, 0.25): 6.81 mₑ along b, 49.4 normal to the bc plane and 110 along c, with a harmonic mean of 17.0. Their density-of-states mass, with all bands and valleys, is 15.5 mₑ. At the edge's own wavevector, the next band lies 0.14 eV lower. Among the states within 0.1 eV of the edge, that vertical distance falls to zero."]}, "run_times": {"this_property": ["r²SCAN+rVV10 single point with band energies, 5 runs (14 atoms, 30 k-points): from 10 s (bands at 53 k-points) to 27 s (bands at 320 k-points) on 16 vCPUs (Intel Xeon), summing to 1.8 min.", "r²SCAN+rVV10 single point with band energies (14 atoms, 30 k-points, bands at 1 k-point): 10 s on 4 vCPUs (Intel Xeon).", "BoltzTraP2, band interpolation and Boltzmann transport (14 atoms, 10 bands, 514 irreducible k-points): 8 s on 4 vCPUs (AMD EPYC).", "Together these used 30 vCPU-minutes."]}}